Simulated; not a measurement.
{"formula": "C15H13Cl3N3NdO", "space_group": "P-1", "property": "band gap", "method": {"name": "HSE06, without phonons or spin–orbit coupling", "program": "our DFT code", "known_error": ""}, "notes": ["Real 4f levels can lie within the gap, and absorb light below it.", "Coordinates of k are in the reciprocal axes of the conventional cell.", "The remaining notes are on the crystal's structure and ground state.", "Nd is calculated as trivalent, with its 4f electrons held in the core, so their moment and levels are left out. Its PAW file is pslibrary's, regenerated with an added f projector that was set by agreement with VASP."], "structure": {"cell": {"a": 9.702, "b": 9.798, "c": 10.178, "alpha": 94.22, "beta": 109.53, "gamma": 113.79}, "sites": [["N", "2i", 0.1299, 0.3594, 0.2104], ["N", "2i", 0.2049, 0.7519, 0.8891], ["N", "2i", 0.3353, 0.8083, 0.6898], ["H", "2i", 0.0459, 0.3021, 0.8561], ["H", "2i", 0.0423, 0.9188, 0.395], ["H", "2i", 0.1681, 0.0348, 0.5374], ["H", "2i", 0.162, 0.6847, 0.1967], ["H", "2i", 0.2002, 0.0444, 0.2146], ["H", "2i", 0.308, 0.8148, 0.4818], ["H", "2i", 0.3425, 0.3913, 0.9453], ["H", "2i", 0.309, 0.0907, 0.0268], ["H", "2i", 0.3583, 0.4376, 0.3737], ["H", "2i", 0.3951, 0.0946, 0.4674], ["H", "2i", 0.4077, 0.1654, 0.8926], ["H", "2i", 0.4599, 0.7608, 0.2762], ["H", "2i", 0.5079, 0.4729, 0.2153], ["Nd", "2i", 0.0274, 0.7258, 0.6232], ["C", "2i", 0.0429, 0.3266, 0.0675], ["C", "2i", 0.1172, 0.335, 0.9704], ["C", "2i", 0.1341, 0.7173, 0.9833], ["C", "2i", 0.2225, 0.7188, 0.124], ["C", "2i", 0.2852, 0.3859, 0.0212], ["C", "2i", 0.2925, 0.4113, 0.2583], ["C", "2i", 0.3307, 0.0851, 0.2418], ["C", "2i", 0.3666, 0.7937, 0.9328], ["C", "2i", 0.3757, 0.4284, 0.1681], ["C", "2i", 0.3881, 0.7606, 0.1684], ["C", "2i", 0.3926, 0.1128, 0.1367], ["C", "2i", 0.3965, 0.8356, 0.5892], ["C", "2i", 0.4392, 0.8315, 0.8259], ["C", "2i", 0.4384, 0.1128, 0.3821], ["C", "2i", 0.4622, 0.8, 0.0727], ["O", "2i", 0.1208, 0.9265, 0.4893], ["Cl", "2i", 0.0036, 0.5723, 0.3585], ["Cl", "2i", 0.0871, 1.0051, 0.7799], ["Cl", "2i", 0.2676, 0.2909, 0.5598]], "relaxed_in": "r²SCAN+rVV10", "starting_structure": "a measured one from the Crystallography Open Database"}, "values": {"band_gap_eV": 3.53, "gap_type": "indirect, but nearly direct", "valence_top_at": "zone-boundary point k = (0, 0, 0.5)", "conduction_bottom_at": "zone-boundary point k = (0, 0.5, 0)", "least_direct_gap_eV": 3.55, "least_direct_gap_at": "zone-boundary point k = (0, 0, 0.5)"}, "ground_state": {"method": "r²SCAN+rVV10", "program": "our DFT code", "energy_above_hull_meV_per_atom": 191, "band_gap_eV": 2.87, "magnetic_order_without_4f_moments": "none"}, "run_times": {"this_property": ["Our DFT code, HSE06 single point with band energies (72 atoms, 12 k-points, bands at 7 k-points): 10 min on 32 vCPUs (Intel Xeon)."]}}